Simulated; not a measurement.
{"what": "One Xe atom of 6.8 eV hits bare Pt(111), at 45° from the normal, as an ion from a plasma would", "aimed_at": "point 1 of an evenly scattered sequence, travelling at 198° from the x axis", "series": "Other records change one of the energy, the projectile, the angle, the aim and the surface.", "method": "Born–Oppenheimer dynamics on r²SCAN forces from plane-wave PAW DFT in VASP, at a cutoff of 400 eV, with the PAW files Pt and Xe_GW, the Γ point, Gaussian smearing of 0.2 eV and no dipole correction. Our script moved the atoms by velocity Verlet, with a varying time step. The slab was relaxed in r²SCAN, to forces of 0.02 eV/Å, and starts at rest, with no thermal or zero-point motion. The Xe arrives as a neutral atom with 6.8 eV far from the surface, and stands for an ion that has been neutralised on its way in. The atoms at the slab's back are on weak springs, with friction and a mass of at least 16 daltons, so that they take up the shock as a deep solid would. Atoms over 5.5 Å to the side of the first contact have a weaker friction, which takes up what would have spread sideways, unless the projectile has touched them or they're off their sites. Spin-polarised states are tried as atoms come loose, but only for H and for those with two or more unpaired electrons when free, and not always for fast ones, which can be taken out from 1 Å beyond a bond's length. If a trial's state is lower, and the atom or group that gains the moment is loose, that gets the difference back as motion, having been pulled back by too high a state. Otherwise the difference is lost. Whatever comes clear of the slab is taken out of the cell, and its energy is corrected for the rest of its way by calculating it and the slab apart. The run ends 60 fs after the last atom had 1 eV or was on its way out, or at a limit of time or steps. It goes on for up to 510 fs after the hardest collision while a halogen, or a projectile heavier than He, is driven in and most of the energy is potential, since it may then rebound. If a bond has changed, an atom other than H is over 2 Å from its place, or the slab has gained or lost an atom, it's then relaxed with its back held, which is a sudden quench.", "surface": "The slab was cut from the bulk crystal, with 5 atomic layers. The lowest 2 are held at the bulk's places. For this impact it was repeated sideways, to 2.33 times the area. The cell is Pt₁₄₀, over 187 Å², and 9.0 Å thick. Here only 28 atoms count as its back, and the rest are free.", "known_errors": "This is one trajectory, and no yield or mean. The first collision changes smoothly with the aim and the energy, but what leaves and what damage stays can change wholly with a shift of a few tenths of an Å, as a real surface's vibrations would bring. The surface is undamaged, where one under a plasma is soon disordered. The electrons stay in their ground state, so an ion's neutralisation energy and any heating of the electrons are left out. The usual cells' sizes and frictions were tested with the learned potential NEP89 and a ZBL repulsion, on 780 impacts of Ar at 25 to 75 eV on 13 surfaces, against cells of about 800 to 1,500 atoms, which for the amorphous ones were wider but no deeper. The projectile's fate was the same in 97%, and the energy that it kept differed by a mean 0.4% of the impact's. Where either cell lost an atom off its top, both lost as many in about 70%. The counts of broken bonds differed by 28% of their mean. In r²SCAN this method passed our check against measured scattering and trapping of noble gases on Pt and W, which doesn't test damage or sputtering. For Xe of 4 to 14 eV on Pt(111), the 89 of 96 trajectories that left at the measured angles lost a mean 47% of their energy, against 53% measured at 800 K (Rettner, Barker and Bethune, Phys. Rev. Lett. 67, 2183 (1991), read off a later replot). Their mean error was 11% of the loss, and 34% of its larger changes, of which 94% had the right sign. That met the mark that we had set beforehand. Of He atoms of 8, 15 and 25 eV on W(100), in a narrower cell of 64 atoms with the c(2×2) reconstruction, 0 of 32, 4 of 32, 9 of 32 weren't reflected, which a thin slab and a short run overstate, against 1%, 6%, 20% measured (van Gorkum and Kornelsen, Radiat. Eff. 52, 25 (1980)). That met the mark that we had set beforehand.", "depths": "Depths count down from the host's top, which is the highest atom of its own elements in the slab at rest, outside any loose molecule, and are negative above that. Bonds are judged by distance.", "first_atoms_near_the_line_of_flight_in_r²SCAN": [{"atom": "Pt", "depth_Å": 0.0, "off_the_line_by_Å": 0.89, "bonded_to": "9 Pt", "its_shortest_bond_Å": 2.77, "Bader_charge_e": -0.05}, {"atom": "Pt", "depth_Å": 0.0, "off_the_line_by_Å": 1.11, "bonded_to": "9 Pt", "its_shortest_bond_Å": 2.77, "Bader_charge_e": -0.05}, {"atom": "Pt", "depth_Å": 2.33, "off_the_line_by_Å": 1.89, "bonded_to": "12 Pt", "its_shortest_bond_Å": 2.77, "Bader_charge_e": 0.04}, {"atom": "Pt", "depth_Å": 2.33, "off_the_line_by_Å": 1.25, "bonded_to": "12 Pt", "its_shortest_bond_Å": 2.77, "Bader_charge_e": 0.04}], "outcome_in_r²SCAN": "The Xe is reflected, and keeps 3.38 eV (49.7% of its energy). Nothing else leaves within 376 fs. No bond is left broken or new.", "the_trajectory_in_r²SCAN": {"fs": 376, "steps": 74, "the_projectile's_greatest_depth_Å": -1.93, "its_closest_approaches_Å": {"Pt": 2.12}, "what_came_clear": [{"what": "Xe", "through": "the top", "clear_after_fs": 316, "kinetic_energy_far_away_eV": 3.38, "degrees_from_the_normal": 47, "turned_by_degrees": 88, "cost_of_the_rest_of_its_way_when_taken_out_eV": 0.03}], "greatest_kinetic_energy_of_one_of_the_slab's_atoms_eV": {"Pt": {"in_the_trajectory": 2.22, "from_a_head-on_collision_of_two_free_atoms": 6.54}}, "where_the_energy_is_at_the_end_eV": {"the_motion_of_all_that_left": 3.38, "the_motion_of_all_that_stayed": 1.53, "potential_energy": 1.23, "taken_up_by_friction": 0.66, "lost_by_the_total's_error": -0.01}, "some_steps": {"columns": ["fs", "the projectile's depth, Å", "its kinetic energy, eV", "its nearest atom, Å", "the slab's kinetic energy, eV", "the potential energy, eV"], "rows": [[1.3, -4.34, 6.86, "Pt 4.43", 0.0, -0.06], [24.0, -3.83, 6.9, "Pt 3.91", 0.0, -0.1], [44.4, -3.37, 6.92, "Pt 3.50", 0.0, -0.12], [64.8, -2.91, 6.8, "Pt 3.18", 0.0, 0.0], [85.6, -2.45, 6.35, "Pt 2.76", 0.01, 0.45], [107.9, -2.04, 4.39, "Pt 2.22", 0.18, 2.23], [118.7, -1.94, 2.62, "Pt 2.12", 0.86, 3.35], [141.7, -2.06, 2.75, "Pt 2.46", 2.39, 1.64], [200.7, -2.9, 3.48, "Pt 3.55", 1.48, 1.83], [229.4, -3.36, 3.5, "Pt 3.74", 1.15, 2.11], [258.1, -3.8, 3.47, "Pt 4.02", 1.38, 1.85], [315.9, -4.69, 3.41, "Pt 4.83", 1.57, 1.47], [357.9, null, null, null, 1.62, 1.24]]}}, "the_hardest_collision": {"about": "The step with the greatest force on the projectile, before anything had left. Its potential energy counts from the slab at rest and the projectile far away, and is a single point in each method on r²SCAN's structures. ", "fs": 118.7, "depth_Å": -1.94, "nearest_atom": "Pt", "distance_Å": 2.12, "r²SCAN_force_eV_per_Å": 14.2, "the_projectile's_kinetic_energy_eV": 2.62, "potential_energy_eV": {"r²SCAN": 3.35, "r²SCAN+rVV10": 3.03, "PBEsol": 2.83, "RPBE": 4.17}, "the_methods'_spread": "1.34 eV, which is 20% of the impact's energy"}, "starting_structure": {"about": "36 atoms at and beneath the first contact, relaxed in r²SCAN. All places are in Cartesian Å, with x and y from the aim, and z from the host's top. The line of flight crosses x = y = 0 at z = 2.00.", "cell": [[14.422, 2.776, 0.0], [-9.615, 11.102, 0.0], [0.0, 0.0, 23.0]], "atoms": ["Pt -0.79 -0.05 0.00", "Pt 1.61 -1.44 0.00", "Pt -0.79 2.73 0.00", "Pt 4.02 2.73 0.00", "Pt -3.20 1.34 0.00", "Pt 4.02 -2.82 0.00", "Pt 1.61 -4.21 0.00", "Pt 6.42 1.34 0.00", "Pt -3.20 4.12 0.00", "Pt 1.61 1.34 0.00", "Pt 4.02 -0.05 0.00", "Pt -0.79 -2.82 0.00", "Pt 1.61 4.12 0.00", "Pt -3.19 -1.44 0.00", "Pt -0.79 5.50 0.00", "Pt 6.42 -1.43 0.00", "Pt 0.81 -0.04 -2.33", "Pt 0.81 2.73 -2.33", "Pt 3.22 1.34 -2.33", "Pt -1.59 1.34 -2.33", "Pt 3.22 -1.43 -2.33", "Pt -1.59 -1.43 -2.33", "Pt 0.81 -2.82 -2.33", "Pt 3.22 4.12 -2.33", "Pt -1.59 4.12 -2.33", "Pt 5.62 -0.04 -2.33", "Pt -3.99 -0.05 -2.33", "Pt 3.22 -4.21 -2.33", "Pt -1.59 -4.21 -2.33", "Pt 0.81 5.51 -2.33", "Pt 0.01 1.35 -4.62", "Pt 2.42 -0.04 -4.62", "Pt 0.01 -1.43 -4.62", "Pt 2.41 2.73 -4.62", "Pt -2.39 -0.04 -4.62", "Pt 2.42 -2.82 -4.62"]}, "run_times": ["r²SCAN relaxation in VASP (140 atoms): 4,048 s on 32 vCPUs (AMD EPYC).", "single points of a free atom or molecule in VASP, in several spin states (r²SCAN) (1 atoms): 139 s on 16 vCPUs (AMD EPYC).", "a leg of a r²SCAN trajectory in VASP (141 atoms): 8,025 s on 32 vCPUs (AMD EPYC).", "single points in VASP (r²SCAN, r²SCAN+rVV10, PBEsol, RPBE), 2 runs (140 to 141 atoms): 952 to 1,139 s each on 32 vCPUs (AMD EPYC, Intel Xeon).", "single points of a free atom or molecule in VASP, in several spin states (r²SCAN, r²SCAN+rVV10, PBEsol, RPBE) (1 atoms): 111 s on 16 vCPUs (AMD EPYC).", "r²SCAN single point in VASP, with Bader's charges by critic2 (140 atoms): 1,088 s on 32 vCPUs (Intel Xeon)."]}